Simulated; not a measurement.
{"formula": "Tl2CaMgBr6", "space_group": "R-3", "property": "electric field gradients and quadrupole couplings", "method": {"name": "r²SCAN+rVV10", "program": "dft", "known_error": "In our tests on 74 crystals, 83 quadrupole couplings of various elements lay typically 10% from the measured ones, and within 25% four times in five, though small ones can be far off."}, "notes": ["The gradients are for atoms at rest. Vzz is the tensor's principal value of largest size. A coupling is the size of eQVzz/h, for the isotope's tabulated quadrupole moment Q (Stone, IAEA, INDC(NDS)-0833, 2021).", "Spin–orbit coupling is left out, which can move the gradients at and beside Tl. In our tests it moved some heavy elements' by next to nothing, and Bi's in Bi₂Se₃ by over half.", "We haven't compared a gradient at Tl with measurement, so the known error doesn't cover it.", "The remaining notes are on the crystal's structure and ground state.", "Without spin–orbit coupling, the gap in r²SCAN+rVV10 of a halide of Tl or Pb is typically about 10% too narrow.", "With spin–orbit coupling a gap in r²SCAN+rVV10 is usually too narrow, so it needn't be nearer the real one than the gap without."], "values": {"sites": {"Tl": {"Vzz_1e21_V_per_m2": 6.66, "asymmetry": 0.0}, "Ca": {"Vzz_1e21_V_per_m2": 0.73, "asymmetry": 0.0, "isotope": "43Ca", "quadrupole_coupling_size_MHz": 0.725, "highest_NQR_line_MHz": 0.155}, "Mg": {"Vzz_1e21_V_per_m2": 0.108, "asymmetry": 0.0, "isotope": "25Mg", "quadrupole_coupling_size_MHz": 0.518, "highest_NQR_line_MHz": 0.155}, "Br": {"Vzz_1e21_V_per_m2": 10.7, "asymmetry": 0.07, "Vzz_axis": "towards a neighbouring Mg", "isotope": "79Br", "quadrupole_coupling_size_MHz": 80.1, "highest_NQR_line_MHz": 40.1}}}, "structure": {"cell": {"a": 7.707, "c": 18.125}, "sites": [["Tl", "6c", 0, 0, 0.2631], ["Ca", "3a", 0, 0, 0], ["Mg", "3b", 0, 0, 0.5], ["Br", "18f", 0.0169, 0.4344, 0.2494]], "relaxed_in": "r²SCAN+rVV10", "starting_structure": "a calculated one from the Alexandria database"}, "ground_state": {"method": "r²SCAN+rVV10", "program": "dft", "energy_above_hull_meV_per_atom": 38, "magnetic_order": "none"}, "notes_on_the_results": {"notes": ["Among the atoms of Br, Vzz lies along 3 different directions.", "By Löwdin's projections, Br's p orbital along the axis of Vzz holds 1.82 electrons, and the two across it 1.86 each on average. These counts move charge from anions to cations, so they compare only between sites with like neighbours, and to about 0.03 electron. In our tests an imbalance of under 0.2 electron followed the gradient poorly.", "The remaining notes are on the crystal's structure and ground state.", "The crystal's relaxation began in space group R3 with 10 atoms in the primitive cell, and ended within 0.03 Å of the higher symmetry of space group R-3."]}, "run_times": {"this_property": ["r²SCAN+rVV10 single point with electric field gradients (10 atoms, 5×5×5 k-mesh): 25 s on 4 vCPUs (Intel Xeon).", "r²SCAN+rVV10 single point (10 atoms, 5×5×5 k-mesh): 28 s on 4 vCPUs (Intel Xeon).", "Together these used 3.5 vCPU-minutes."]}}